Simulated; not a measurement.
{"formula": "Ba2CaPd3Bi4", "space_group": "P-4m2", "property": "plasma frequency and Fermi velocity", "method": {"name": "r²SCAN+rVV10", "program": "The DFT code and BoltzTraP2 26.3.1", "known_error": "In our tests on 28 metals, its plasma frequencies missed the measured ones by 13% in the median and were mostly too high, most of all in the magnets Fe and FeSn, at 1.7 and 2.6 times the measured."}, "notes": ["BoltzTraP2 interpolated the bands from 192 irreducible k-points. The sums over the Fermi surface are at 300 K, without spin–orbit coupling. The plasma frequency is Drude's, unscreened. All electrons are taken to have one mean free path λ, which isn't calculated. Correlations that make electrons heavier are left out."], "structure": {"cell": {"a": 4.841, "c": 12.039}, "sites": [["Ba", "2g", 0, 0.5, 0.2638], ["Ca", "1a", 0, 0, 0], ["Pd", "1b", 0.5, 0.5, 0], ["Pd", "2g", 0, 0.5, 0.6164], ["Bi", "1c", 0.5, 0.5, 0.5], ["Bi", "1d", 0, 0, 0.5], ["Bi", "2g", 0, 0.5, 0.8468]], "relaxed_in": "r²SCAN+rVV10", "starting_structure": "a calculated one from the Alexandria database"}, "values": {"plasma_frequency_eV": 2.77, "rms_fermi_velocity_1e5_m_per_s": 4.31, "resistivity_times_mean_free_path_1e-16_ohm_m2": 29.3, "lowest_plasma_frequency_eV": 1.52, "highest_plasma_frequency_eV": 3.21, "resistivity_times_mean_free_path_along_best_axis_1e-16_ohm_m2": 22.2, "resistivity_times_mean_free_path_along_worst_axis_1e-16_ohm_m2": 83.4}, "ground_state": {"method": "r²SCAN+rVV10", "program": "dft", "energy_above_hull_meV_per_atom": 57, "magnetic_order": "none"}, "notes_on_the_results": {"notes": ["The plasma frequency is 3.21 eV in the ab plane and 1.52 along c, with a root mean square of 2.77. On their own k-mesh, these sums have 0.45 states per eV and atom at the Fermi level.", "The resistivity times λ is 22.2 × 10⁻¹⁶ Ω m² in the ab plane and 83.4 along c, with a harmonic mean of 29.3."]}, "run_times": {"this_property": ["r²SCAN+rVV10 single point with band energies, 5 runs (10 atoms, 192 k-points): from 12 s (bands at 40 k-points) to 2.0 min (bands at 320 k-points) on 16 vCPUs, summing to 3.7 min.", "BoltzTraP2, band interpolation and Boltzmann transport, 3 runs (10 atoms): from 4 s (6 bands, 40 irreducible k-points) to 4 s (6 bands, 192 irreducible k-points) on 4 vCPUs (AMD EPYC), summing to 12 s.", "Together these used 60 vCPU-minutes."]}}